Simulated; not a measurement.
{"step": "CpH* → (Cp)* + H*", "abbreviations": {"CpH": "cyclopentadiene, C5H6", "Cp": "cyclopentadienyl, C5H5"}, "face": "ScSi(010)", "about": "Part of a network of reactions for the thermal atomic layer deposition of ScSi on itself. The slab was cut from the crystal at rev-vdW-DF2's lattice (a = 3.975, b = 9.870, c = 3.658 Å), and is 7.6 Å thick, with its lowest 50% of atoms held and Sc and Si outermost. In rev-vdW-DF2 it had the lowest surface energy of 26 endings of 9 low-index faces that aren't polar, each in its smallest cell, at chemical potentials midway between those of the film's equilibria with its two neighbouring solids. In rev-vdW-DF2's tests of this slab with Cl, CO and an adatom, a finer k-mesh than the energies' moved an energy of adsorption by up to 0.01 eV (0.6%), a wider cell (where the site was the same) by 0.007 eV (0.3%), and more held layers by 0.02 eV (1.1%), where the percentages are of those energies' mean size. Its low work function can bring the program's warning of density in the vacuum, but 7.5 Å more vacuum moved the energies of HN(CH₃)₂, CH₃ and Br by at most 0.001 eV (0.1% of their binding).", "method": "Plane-wave PAW DFT in our DFT code. rev-vdW-DF2 made the structures and vibrations, from starts that learned potentials proposed, and r²SCAN+rVV10, optB88-vdW and RPBE are single points on those structures. optB88-vdW is close kin to rev-vdW-DF2, so their agreement shows little, and RPBE has no dispersion, so it binds large fragments too weakly. A star marks what is adsorbed. Each fragment is alone in its cell on a clean face, where a film that grows is crowded and rough. Energies are electronic, with no zero-point energy unless they say so. The slab is Sc32Si32, with its lowest 32 atoms held, in a cell of 1.16 nm² by 25 Å, with a dipole correction. Its k-mesh is 2×2 shifted for structures and 3×3 for energies, which are extrapolated from a Gaussian smearing of 0.2 eV. Each energy had a search for lower electronic states. rev-vdW-DF2's also tested for a magnet, and the other methods have spin only where it found one. Wavenumbers are with the slab held still, so by the reduced mass the stretch of a bond to one of its atoms is too low, by up to about half where that atom is much the lighter. Reactants and products are each at their lowest found, and apart, from runs that aren't among those timed here. Free molecules and solids were relaxed in rev-vdW-DF2 too, in cells and meshes of their own, and each method has one cutoff for them and the slab. Atoms count as bonded within 1.22 times the sum of their covalent radii plus 0.1 Å, and hollows of different stacking aren't told apart.", "search": "The learned potential PET-MAD began 18 scans and 40 guesses with the bonds half made, and refined the lowest, which it also tried at 24 other places. Another learned potential climbed from 32 copies of the lowest tops. DFT tried 3 of the lowest paths, and a lower one may exist. Moves between sites and conformers are taken to be faster than the step. One calculator jumped between all these structures, which is the likely cause of any warning on its trajectory's energy.", "known_errors": ["Against 15 barriers of small molecules on Ru, Rh, Ir and NiAl, derived from measurements (three are those of functionals that match molecular beams, one of them RPBE), the mean absolute error was 0.41 eV (46% of the mean size) in rev-vdW-DF2, 0.50 (55%) in r²SCAN+rVV10, 0.35 (39%) in optB88-vdW and 0.16 (18%) in RPBE. On average rev-vdW-DF2 put the 7 from the gas 0.56 eV (77%) too low, the 5 splittings on the surface 0.29 eV (31%) too low and the 3 recombinations 0.28 eV (22%) too high. In rev-vdW-DF2, 29 differences between them of over 0.2 eV (0.87 on average) were 58% off, and 86% had the right sign. So rev-vdW-DF2 missed our pass mark (0.2 eV and 25%, with differences under 50% off and 85% right in sign). RPBE met it. Trends between faces are barely tested. No measured case had a halogen, a precursor or a large ligand, or was on Mo or a silicide.", "A random 162 steps were searched again on PET-MAD alone, about three times as hard and from another seed. In rev-vdW-DF2 its top was over 0.1 eV lower (about 14% of a typical barrier) in 24, and that much higher in 11. Only 10 of the lower ones were converged saddles that lead to the products, and those were at most 0.5 eV lower.", "As a test of the program alone, VASP made r²SCAN+rVV10 single points on the same structures for 1099 steps of smaller fragments without spin. Its barriers differed from our DFT code's by a mean 0.004 eV (0.6% of their mean size), and by at most 0.03."], "outcome": "The top is a saddle that was converged on DFT's forces, with a negative curvature along its mode. DFT relaxations from its two sides gave the structures before and after it. Those could stop at 0.05 eV/Å, so either may be a shelf and no true minimum.", "top_above_the_reactants_eV": {"rev-vdW-DF2": 0.22, "r²SCAN+rVV10": 0.25, "optB88-vdW": 0.25, "RPBE": 0.13, "range": "0.12 eV, 56% of their mean size (0.03 eV without RPBE)"}, "top_above_the_free_molecule_eV": {"rev-vdW-DF2": -1.21, "r²SCAN+rVV10": -1.24, "optB88-vdW": -1.23, "RPBE": -0.18, "range": "1.06 eV, 110% of their mean size (0.03 eV without RPBE)", "signs": "agree"}, "reaction_energy_eV": {"rev-vdW-DF2": -0.98, "r²SCAN+rVV10": -1.05, "optB88-vdW": -1.03, "RPBE": -1.17, "range": "0.19 eV, 18% of their mean size (0.07 eV without RPBE)", "signs": "agree"}, "rates": {"about": "By transition-state theory, at kT/h over the highest in free energy of the top and the two sides, with no tunnelling, diffusion or count of equivalent paths. Where two fragments meet, a constant is per site, and is to be multiplied by both coverages. The adsorbate's atoms vibrate harmonically on a rigid slab, with imaginary modes and those under 50 cm⁻¹ raised to that, which understates the entropy of what is loosely bound.", "°C": [200, 300, 400], "forward": {"rev-vdW-DF2_zero_point_change_to_the_top_eV": -0.07, "rev-vdW-DF2_prefactor_over_the_top_at_300_°C_per_s": "6.2e+12", "log10_rate_constant_per_s": {"rev-vdW-DF2": [11.2, 11.5, 11.7], "r²SCAN+rVV10": [10.8, 11.2, 11.5], "optB88-vdW": [10.8, 11.2, 11.5], "RPBE": [12.1, 12.3, 12.4], "range": [1.3, 1.1, 0.9], "range_without_RPBE": [0.4, 0.3, 0.2]}}, "backward": {"rev-vdW-DF2_zero_point_change_to_the_top_eV": -0.02, "rev-vdW-DF2_prefactor_over_the_top_at_300_°C_per_s": "4.6e+12", "log10_rate_constant_per_s": {"rev-vdW-DF2": [0.1, 2.3, 3.9], "r²SCAN+rVV10": [-1.0, 1.4, 3.1], "optB88-vdW": [-0.8, 1.6, 3.3], "RPBE": [-0.9, 1.5, 3.2], "range": [1.1, 0.9, 0.8], "range_without_RPBE": [1.1, 0.9, 0.8]}}, "from_the_gas": {"about": "Of an ideal gas that is trapped at every collision, and then either leaves or takes this step, on 15 sites a nm².", "collisions_per_site_and_s_at_10_Pa": [9900.0, 9000.0, 8300.0], "log10_chance_per_collision": {"rev-vdW-DF2": [0.0, 0.0, 0.0], "r²SCAN+rVV10": [0.0, 0.0, 0.0], "optB88-vdW": [0.0, 0.0, 0.0], "RPBE": [-1.5, -1.9, -2.1], "range": [1.5, 1.9, 2.1], "range_without_RPBE": [0.0, 0.0, 0.0]}}}, "in_rev-vdW-DF2": {"apart": {"CpH*": "C to 1 Sc (×3); C to 2 Sc", "(Cp)*": "C to 1 Sc (×5)", "H*": "H to 2 Sc"}, "along_the_path": {"before": {"eV_against_the_top_on_the_structures_mesh": -0.03, "parting_C7–H8_Å": 1.2, "bonded": "C to 1 Sc (×5); H to 1 Sc"}, "top": {"eV_against_the_top_on_the_structures_mesh": 0.0, "parting_C7–H8_Å": 1.38, "bonded": "C to 1 Sc (×5); H to 1 Sc"}, "after": {"eV_against_the_top_on_the_structures_mesh": -0.56, "parting_C7–H8_Å": 2.4, "bonded": "C to 1 Sc (×5); H to 2 Sc"}}, "at_the_top": {"bonds_to_the_slab_Å": {"C1–Sc(s)": [2.58], "C3–Sc(s)": [2.58], "C5–Sc(s)": [2.46], "C7–Sc(s)": [2.4], "H8–Sc(s)": [2.01], "C10–Sc(s)": [2.46]}, "own_bonds_Å": {"C1–C3": 1.41, "C3–C5": 1.42, "C5–C7": 1.47, "C7–H8": 1.38, "C1–C10": 1.42, "C7–C10": 1.47}, "bader_charge_e": -0.86, "bader_charges_e": {"C1": -0.12, "C3": -0.12, "C5": -0.2, "C7": -0.1, "C10": -0.2}, "work_function_eV": {"clean": 2.93, "with_it": 3.07}, "d_band_centre_of_the_bonded_atoms_when_clean_eV": 1.38, "largest_move_of_a_slab_atom_Å": 0.4, "wavenumbers_cm-1": "689i 67 80 96 201 247 290 553 587 657 678 745 788 813 834 841 951 956 1030 1051 1062 1096 1213 1255 1357 1397 1410 1438 2972 3099 3100 3129 3145", "structure_Å": "C1 0.00 0.00 2.64; H2 -1.08 0.13 2.69; C3 0.95 1.04 2.64; H4 0.74 2.10 2.69; C5 2.25 0.47 2.54; H6 3.20 1.00 2.66; C7 2.12 -0.99 2.48; H8 2.59 -1.43 1.26; H9 2.82 -1.63 3.03; C10 0.67 -1.24 2.54; H11 0.23 -2.23 2.66; Sc(s) 1.26 -0.20 0.39"}}, "notes": ["No barrier was sought between the gas and its adsorbed state."], "run_times": ["a search for a fragment's poses with the learned potential PET-MAD (75 atoms): 446 s on 16 vCPUs (Intel Xeon).", "a search for a step's saddles with the learned potential PET-MAD (75 atoms): 1,001 s on 16 vCPUs (Intel Xeon).", "rev-vdW-DF2 search for a saddle and its ends in our DFT code, with the learned potential PET-MAD choosing the steps (75 atoms): 652 s on 16 vCPUs (AMD EPYC).", "rev-vdW-DF2 relaxation of a slab in our DFT code (64 atoms): 66 s on 16 vCPUs (Intel Xeon).", "rev-vdW-DF2 single point on a slab in our DFT code, with a search for lower electronic states, 3 runs (64 to 75 atoms): 26 to 519 s each on 16 vCPUs (AMD EPYC, Intel Xeon).", "r²SCAN+rVV10 single point on a slab in our DFT code, with a search for lower electronic states, 2 runs (64 to 75 atoms): 99 to 169 s each on 16 vCPUs (AMD EPYC, Intel Xeon).", "optB88-vdW single point on a slab in our DFT code, with a search for lower electronic states, 2 runs (64 to 75 atoms): 34 to 56 s each on 16 vCPUs (AMD EPYC).", "RPBE single point on a slab in our DFT code, with a search for lower electronic states, 2 runs (64 to 75 atoms): 48 to 173 s each on 16 vCPUs (Intel Xeon).", "searches for saddles and their ends with a learned potential, and not DFT (75 atoms): 21 s on one shared H100.", "rev-vdW-DF2 force constants of an adsorbate by finite differences in our DFT code, 2 runs (75 atoms): 540 to 1,223 s each on 16 vCPUs (AMD EPYC, Intel Xeon)."]}